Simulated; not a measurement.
{"formula": "MnWO3F2", "space_group": "Cmcm", "property": "band gap and magnetic moments under pressure", "method": {"name": "r²SCAN+U (U = 1.7 eV on Mn and 3 eV on W), from cells of slightly less and more volume with the shape and atoms relaxed, at 0 K", "program": "dft", "known_error": "In our tests of r²SCAN on nine mostly stiff crystals without moments, the gap's dE/d ln V was on average 1.0 eV from the measured one and its dE/dP 7 meV per GPa, though a soft crystal's error per GPa can be many times that, and those tests say nothing of a magnet's slopes."}, "notes": ["The slopes leave out spin–orbit coupling, which can change them.", "The remaining notes are on the crystal's structure and ground state.", "In our tests on oxides of divalent Mn or Ni, the gap in r²SCAN with a U was mostly too narrow, by up to 1.8 eV.", "r²SCAN+U can choose the wrong magnetic order, or give one to a crystal that really has none."], "values": {"gap_slope_with_pressure_meV_per_GPa": -54.0, "gap_slope_with_log_volume_eV": 4.81, "least_direct_gap_slope_with_log_volume_eV": 4.81, "log_moment_slope_with_log_volume": 0.05, "hydrostatic_bulk_modulus_GPa": 89.1}, "structure": {"cell": {"a": 3.668, "b": 10.369, "c": 9.787}, "sites": [["Mn", "4a", 0, 0, 0], ["W", "4c", 0, 0.2737, 0.25], ["O", "4c", 0, 0.8194, 0.25], ["O", "8f", 0, 0.1667, 0.112], ["F", "8f", 0, 0.4331, 0.111]], "relaxed_in": "r²SCAN+U (U = 1.7 eV on Mn and 3 eV on W)", "starting_structure": "a calculated one from the Open Quantum Materials Database"}, "ground_state": {"method": "r²SCAN+U", "program": "dft", "energy_above_hull_meV_per_atom": 0, "band_gap_eV": 2.81, "band_gap_with_spin_orbit_eV": 2.78, "magnetic_order": "antiferromagnetic"}, "notes_on_the_results": {"notes": ["With 2% less and more volume (steps of 0.02 in ln V), and the shape and atoms relaxed, in the same magnetic order, the pressure changes by +1.84 and −1.72 GPa, which is a bulk modulus of 89.1 GPa. Each 1% of volume changes a by 0.10%, b by 0.28% and c by 0.62%.", "The r²SCAN+U gap changes by −97 meV when squeezed and by +96 meV when stretched, so dE/d ln V is 4.81 eV and dE/dP is −54.0 meV per GPa.", "The gap stays direct, so the least direct gap has nearly the same slope.", "The integral of the spin density's size, which is 0.70 μB per atom, changes by −0.11% when squeezed and by +0.11% when stretched, so d ln m/d ln V is 0.05.", "The remaining notes are on the crystal's structure and ground state.", "The crystal's relaxation began in space group P2_1/m with 14 atoms in the primitive cell, and ended within 0.03 Å of the higher symmetry of space group Cmcm."]}, "run_times": {"this_property": ["r²SCAN+U relaxation in a fixed cell, 7 runs (28 atoms, 96 k-points, spin-polarised): from 42 s (5 steps) to 2.2 min (6 steps) on 16 vCPUs, summing to 10 min.", "r²SCAN+U single point with band energies, 3 runs (28 atoms, 96 k-points, bands at 38 k-points, spin-polarised): 37 to 40 s each on 16 vCPUs (Intel Xeon), summing to 1.9 min.", "Together these used 3.3 vCPU-hours."]}}